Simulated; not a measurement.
{"formula": "Fe2MoAl", "space_group": "Fm-3m", "property": "surface energy and work function", "of": {"face": "(1 0 0)", "termination": "half a plane of Fe, with MoAl at 1.47 Å beneath it as cut"}, "method": {"name": "r²SCAN on a slab", "program": "dft", "known_error": "In our r²SCAN tests on four faces of Fe and Ni, work functions were 0.25 to 1.0 eV too low, and Fe's mean surface energy matched measurement; other magnets' are untested."}, "notes": ["The slab was started in the crystal's magnetic order, and no other was tried at the face.", "The surface stress is rough: in our test on one face of a metal, it went from 0.8 to 1.9 N/m with the mesh and the thickness.", "The moments are sizes, for each element's outermost atoms, however deep those lie. Each is within a sphere whose radius is about 0.4 of its atom's shortest bond, so a change in that bond at the face changes the value by that alone.", "The cut leaves half of one plane on each side, and a face that ends in a whole plane can have very different values.", "The slab is bare and stoichiometric. A learned potential (PET-OMat) chose its cut and starting positions, from which r²SCAN relaxed it. A reconstruction may have been missed, and no other thickness was tried.", "The remaining notes are on the crystal's structure and ground state.", "r²SCAN puts the magnetic metals Cr, Fe and Co too low in energy beside many of their compounds, so one that has been made can seem unstable, most of all where that element is among its competing phases.", "r²SCAN can give a metal moments that are too large, or that the real one lacks, and can choose the wrong order."], "caution": "The crystal's structure or ground state is in some doubt; see the notes after the results.", "structure": {"cell": {"a": 5.921}, "sites": [["Fe", "8c", 0.25, 0.25, 0.25], ["Mo", "4a", 0, 0, 0], ["Al", "4b", 0.5, 0.5, 0.5]], "relaxed_in": "r²SCAN", "starting_structure": "a calculated one from the Materials Project", "slab": {"atoms": 32, "thickness_A": 11.7, "surface_cell": {"a": 5.95, "b": 5.95, "gamma": 90.0}}}, "values": {"surface_energy_J_per_m2": 2.75, "work_function_eV": 4.15, "tensile_surface_stress_averaged_over_directions_N_per_m": 2.9, "outer_atoms_move_out_from_slab_middle_A": {"Fe": -0.07}, "moment_within_spheres_of_topmost_atoms_μB": {"Fe": 2.89}, "their_moment_within_spheres_in_the_crystal_μB": {"Fe": 2.23}}, "ground_state": {"method": "r²SCAN", "program": "dft", "energy_above_hull_meV_per_atom": 99, "magnetic_order": "antiferromagnetic"}, "notes_on_the_results": {"notes": ["The cut breaks 22.6 Fe–Al (2.56 Å), 22.6 Fe–Fe (2.93 to 2.97 Å), 22.6 Fe–Mo (2.56 Å) and 11.3 Mo–Al (2.93 Å) bonds per nm², for the two new faces together.", "Another cut of this face gives 2.66 J/m², as the mean of its two sides.", "The remaining notes are on the crystal's structure and ground state.", "In its magnetic order, a distortion strains the crystal by up to 1.0%, which is averaged out in the structure that is given."]}, "run_times": {"this_property": ["The learned potential PET-OMat, first guess at the structure, which DFT may not use (8 atoms): 8 s on 4 vCPUs (Intel Xeon).", "The learned potential PET-OMat, screening and relaxations of candidate slabs, 3 runs (at most 96 atoms): from 34 s (1 face) to 1.8 min (7 faces) on 16 vCPUs (AMD EPYC), summing to 3.0 min.", "r²SCAN relaxation in a fixed cell (24 atoms, 63 k-points, spin-polarised, cell with vacuum, 5 steps): 4 s on one H100 GPU.", "r²SCAN relaxation in a fixed cell, 5 runs (spin-polarised, cell with vacuum): from 23 s (16 atoms, 81 k-points, 5 steps) to 2.1 min (48 atoms, 27 k-points, 6 steps) on 16 vCPUs (AMD EPYC), summing to 5.8 min.", "r²SCAN single point, 4 runs (spin-polarised): from 48 s (8 atoms, 2,080 k-points) to 3.8 min (24 atoms, 104 k-points, cell with vacuum) on 4 vCPUs, summing to 9.5 min.", "r²SCAN single point, 7 runs (spin-polarised): from 14 s (8 atoms, 2,028 k-points) to 2.2 min (48 atoms, 52 k-points, cell with vacuum) on 16 vCPUs (AMD EPYC), summing to 7.3 min.", "Together these used 4.9 vCPU-hours and 4 s of an H100.", "These runs were for 6 cuts of its faces together."]}}